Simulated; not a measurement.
{"formula": "BiSe2", "space_group": "C2/m", "property": "point defect", "of": {"defect": "interstitial H"}, "method": {"name": "HSE06 supercell at one k-point, with the atoms held where r²SCAN+rVV10 left them after a search in PBEsol, and corrected for its size", "program": "VASP 6.6.1, with our DFT code for the band gap and the permittivities, our DFT code for the step to the valence-band top, and pydefect 0.10.1 for the correction", "known_error": "This sort of defect wasn't checked systematically, but donors' levels deeper than 0.1 eV were 0.3 eV from measured ones on average, and anion vacancies' 0.5 eV. Any check of this hybrid's levels against measurement, here or in the notes, used r²SCAN's step from the supercell's highest filled level to the valence-band top. None was repeated with the hybrid's own step, which is used here. That step is calculated in our DFT code, and is taken to be the same in VASP."}, "notes": ["Only its likeliest places were calculated, so a lower one may have been missed. Only the nearest neighbours are listed, so longer bonds may be left out.", "The remaining notes are on the crystal's structure and ground state.", "A crystal with this formula and space group has been made, but this one began from another, predicted structure, and needn't have the same arrangement of atoms.", "The ground state's two gaps alone don't show whether spin–orbit coupling has inverted the bands.", "Without spin–orbit coupling, the gap in r²SCAN+rVV10 of a compound of Pb, Bi or Po can be far wider than the real one, as it is in PbTe and Bi₂Te₃.", "With spin–orbit coupling a gap in r²SCAN+rVV10 is usually too narrow, unless the bands are inverted, so it needn't be nearer the real one than the gap without."], "caution": "Some of these results are doubtful; see the notes after them.", "values": {"host_band_gap_eV": 0.79, "stable_charges": [1, -1], "transition_levels": [{"charges": "+1/-1", "above_valence_band_eV": 0.68, "below_conduction_band_eV": 0.11}]}, "structure": {"cell": {"a": 10.944, "b": 4.174, "c": 9.276, "beta": 127.7}, "sites": [["Bi", "4i", 0.0419, 0, 0.3251], ["Se", "4i", 0.3126, 0, 0.3795], ["Se", "4i", 0.4181, 0, 0.0426]], "relaxed_in": "r²SCAN+rVV10", "starting_structure": "a calculated one from the Alexandria database"}, "ground_state": {"method": "r²SCAN+rVV10", "program": "our DFT code", "energy_above_hull_meV_per_atom": 41, "magnetic_order": "none"}, "notes_on_the_results": {"notes": ["Charges from +1 to −1 were calculated, in a supercell of 48 atoms whose images lie 10.9 Å apart. There, at one mean-value k-point, away from Γ, VASP relaxed 14 defect structures with PBEsol, and then, with r²SCAN+rVV10, the best at each charge that the defect held. A relaxation stops, often at its first step in the second functional, once it is predicted to gain under 4 meV more in the first or 8 meV in the second, and that gain is counted. One that runs out of steps may have up to 50 meV left. The size correction (after Kumagai and Oba) uses a static permittivity of 16 to 101 by axis, from our DFT code's perturbation theory with r²SCAN. That functional gives this crystal a direct gap of only 0.54 eV, so the permittivity is a rough one, from a coarse k-mesh that avoids the points of high symmetry.", "VASP then ran HSE06 on three of the defect's structures and on the perfect cell, with the atoms held. Those are the states that were stable in r²SCAN or might become so, and the hybrid hasn't tested any other charge. The valence-band top is the perfect cell's highest level, moved by HSE06's own step from its k-point to the true top, and the gap of 0.8 eV is HSE06's by our DFT code. These values leave out spin–orbit coupling, which narrows the ground state's gap by 0.36 eV. The step from the perfect cell's highest filled level to the valence-band top is 0.20 eV, by two HSE06 runs in our DFT code on r²SCAN+rVV10's structures: the perfect supercell at its one k-point, and the crystal's own cell on a k-mesh. Having only one k-point shifts that level, usually downwards through the exact exchange, and counting the step from it cancels that error.", "As the Fermi level rises through the gap, the defect's charge goes from +1 to −1. (+1/−1) lies 0.68 eV above the valence-band top and 0.11 eV below the conduction-band bottom. It takes more than one electron at once (negative U), and there the charge 0 lies 0.11 eV higher by a hydrogen-like estimate.", "Counting from the valence-band top, the study from r²SCAN+rVV10's energies, in the same gap, has (+1/−1) at 0.62 eV.", "At a charge of +1, it has 1 Se at 1.51 Å. At a charge of −1, it has 1 Se at 1.51 Å.", "The level (+1/−1) lies so near the conduction-band bottom that the charge −1 may not be stable.", "The remaining notes are on the crystal's structure and ground state.", "Another structure of this formula, one from the Materials Project in space group C2/m too but with its atoms arranged differently, lies 26 meV per atom below the crystal."]}, "run_times": {"this_property": ["Our DFT code, r²SCAN single point, 2 runs (6 atoms): 7 s (72 k-points) and 15 s (240 k-points) on 4 vCPUs (AMD EPYC).", "Our DFT code, r²SCAN single point with band energies (6 atoms, 160 k-points, bands at 226 k-points): 12 s on 16 vCPUs (AMD EPYC).", "Our DFT code, r²SCAN single point with band energies, 2 runs (6 atoms, 160 k-points): 14 s (bands at 60 k-points) and 18 s (bands at 101 k-points) on 4 vCPUs (AMD EPYC).", "Our DFT code, HSE06 single point with band energies (6 atoms, 108 k-points, bands at 9 k-points): 2.4 min on 16 vCPUs (Intel Xeon).", "Our DFT code, r²SCAN single point with band energies (6 atoms, 135 k-points, bands at 4 k-points): 14 s on 4 vCPUs (Intel Xeon).", "Our DFT code, r²SCAN DFPT permittivity and Born charges with their ground state (6 atoms, 60 k-points): 2.0 min on 16 vCPUs (Intel Xeon).", "Our DFT code, r²SCAN DFPT Γ-point phonons with their ground state (6 atoms, 60 k-points): 3.4 min on 16 vCPUs (Intel Xeon).", "pydefect, finite-size charge corrections, 19 runs: 2 to 4 s each on 4 vCPUs (Intel Xeon), summing to 50 s.", "Our DFT code, HSE06 single point of the perfect supercell for the step to the valence-band top (48 atoms, 1 k-point): 32 s on 16 vCPUs (Intel Xeon).", "Our DFT code, HSE06 single point with band edges for the step to the valence-band top (6 atoms, 140 k-points): 26 s on 16 vCPUs (Intel Xeon).", "Its runs, timed or not, include those on the perfect crystal, and the semilocal search for the defect's structures."]}}